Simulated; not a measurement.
{"formula": "CaPdF4", "space_group": "I4/mcm", "property": "vacancy", "of": {"defect": "F vacancy", "charge": 0}, "method": {"name": "r²SCAN supercell, relaxed in a fixed cell", "program": "dft", "known_error": "In 25 pure metals the vacancy's energy was 0.3 eV from the measured one on average and up to 1.1 eV off, and five vacancies other than O's in compounds with a gap were 0.2 to 1.1 eV too low; no alloy or metallic compound was checked, and of magnetic compounds only two oxides, whose O vacancies were 0.3 and 0.9 eV too high."}, "notes": ["It is in a supercell of 60 atoms that repeats every 10.2 Å.", "In the compound the chemical potential of F is at most its element's, and wherever it is lower, the vacancy costs less by as much.", "Only the neutral defect was calculated, though in a crystal with a gap a charged one may cost less.", "The remaining notes are on the crystal's structure and ground state.", "In our tests on compounds of Rh, Ir, Pd, Pt or Au with oxygen or a halogen, the gap in r²SCAN was typically 30 to 50% narrower than HSE06's, which may itself be too wide."], "caution": "The crystal's structure or ground state is in some doubt; see the notes after the results.", "structure": {"cell": {"a": 5.529, "c": 10.53}, "sites": [["Ca", "4a", 0, 0, 0.25], ["Pd", "4d", 0, 0.5, 0], ["F", "16l", 0.1766, 0.6766, 0.136]], "relaxed_in": "r²SCAN", "starting_structure": "a calculated one from the Materials Project"}, "values": {"formation_energy_with_its_atom_put_in_its_element_eV": 4.08, "the_same_with_no_atom_moved_eV": 4.74, "element_as": "F₂ molecules", "change_of_net_moment_muB": 1.0}, "ground_state": {"method": "r²SCAN", "program": "dft", "energy_above_hull_meV_per_atom": 8, "magnetic_order": "none"}, "notes_on_the_results": {"notes": ["Relaxing moves the nearest atoms: 1 Pd by 0.17 Å inwards; 2 Ca by 0.16 Å outwards.", "The crystal's gap in r²SCAN is 1.48 eV, and the vacancy leaves 4.0 electrons in it, about 0.4 eV above the valence band, and 2.0 electrons in it, about 0.8 eV above the valence band. Further filled levels lie up to about 0.2 eV above the valence band.", "A learned potential (PET-OMat) gave DFT its first guess, and found no other low minimum by pushing the atoms around this vacancy.", "The remaining notes are on the crystal's structure and ground state.", "Learned potentials relaxed some other structures of this formula and put them higher, and DFT didn't calculate them, so one may still be lower."]}, "run_times": {"this_property": ["The learned potential PET-OMat, relaxations of a supercell with a vacancy (59 atoms, 1 defect position): 41 s on 16 vCPUs (Intel Xeon).", "r²SCAN relaxation in a fixed cell, 3 runs (2×2×2 k-mesh, 5 steps): from 11 s (60 atoms) to 26 s (59 atoms, spin-polarised) on 16 vCPUs (AMD EPYC), summing to 49 s.", "r²SCAN single point, 5 runs (59 atoms, spin-polarised): from 15 s (2×2×2 k-mesh) to 40 s (3×3×3 k-mesh) on 16 vCPUs, summing to 1.9 min.", "r²SCAN single point, 2 runs (12 atoms): 9 s (40 k-points) and 10 s (135 k-points) on 4 vCPUs (Intel Xeon).", "Together these used 56 vCPU-minutes.", "Its runs, timed or not, include those on the perfect crystal, but not any shared ones behind its element's energy."]}}